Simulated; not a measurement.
{"formula": "KLaCdCl6", "space_group": "P-31c", "property": "relaxed structure and formation energy", "method": {"name": "r²SCAN+rVV10", "program": "dft"}, "notes": ["A learned potential took the relaxation's first steps, and DFT finished it. No distortion of lower symmetry was looked for, except any that an order of spins or orbitals brings, so the crystal may be unstable against one.", "The hull is built from a list of measured and predicted phases of these elements, in the same method. Most of those were relaxed by a learned potential and then loosely by DFT, which in a few left the potential's cell as it was.", "The formation energy is relative to bcc K, double hcp La, hcp Cd and Cl₂ molecules.", "Our list of phases has no other structure of this formula, so none was compared.", "The gap of a halide in r²SCAN+rVV10 is typically 25 to 35% too narrow, by our tests."], "values": {"formation_energy_eV_per_atom": -2.204, "energy_above_hull_meV_per_atom": 82, "cohesive_energy_eV_per_atom": 3.8, "band_gap_eV": 4.92, "gap_is_direct": false, "least_direct_gap_eV": 4.95, "density_g_per_cm3": 3.0, "volume_Å3_per_atom": 30.97, "magnetic_order": "none", "dimensions_of_bonding": 3, "is_polar": false, "nearest_neighbours_Å": {"Cd–Cl": 2.64, "La–Cl": 2.8, "K–Cl": 3.09}, "neighbours": {"K": "6 Cl at 3.09 Å [KCl₆ octahedron]", "La": "6 Cl at 2.80 Å [LaCl₆ octahedron, angles 80 to 95°]", "Cd": "6 Cl at 2.64 Å [CdCl₆ octahedron, angles 86 to 95°]", "Cl": "1 Cd at 2.64 Å, 1 La at 2.80 Å and 1 K at 3.09 Å"}, "lowest_mixture_of_other_formulas": [{"formula": "KCdCl3", "space_group": "Pnma", "share_of_atoms": 0.556, "formation_energy_eV_per_atom": -1.818, "structure_is_from": "the Materials Project"}, {"formula": "LaCl3", "space_group": "P6_3/m", "share_of_atoms": 0.444, "formation_energy_eV_per_atom": -2.871, "structure_is_from": "the Materials Project"}], "energy_above_that_mixture_meV_per_atom": 82}, "structure": {"cell": {"a": 7.051, "c": 12.947}, "sites": [["K", "2b", 0, 0, 0], ["La", "2c", "1/3", "2/3", 0.25], ["Cd", "2d", "2/3", "1/3", 0.25], ["Cl", "12i", 0.0175, 0.3738, 0.6321]], "relaxed_in": "r²SCAN+rVV10", "before_relaxation": {"source": "a calculated one from the Alexandria database", "space_group": "P-31c", "cell": {"a": 7.124, "c": 13.739}, "sites": [["K", "2b", 0, 0, 0], ["La", "2c", "1/3", "2/3", 0.25], ["Cd", "2d", "2/3", "1/3", 0.25], ["Cl", "12i", 0.0138, 0.3738, 0.6377]]}}, "notes_on_the_results": {"notes": ["Through its 6 Cl, La shares edges with 3 Cd. Through its 6 Cl, Cd shares edges with 3 La. That count leaves out K.", "No moments survive from a start with parallel spins.", "The band gap is indirect, from a point near k = (0.67, −0.33, 0.47) to Γ. The least direct gap lies at Γ. Here k is in the reciprocal axes of the conventional cell."], "on_the_method": {"known_error": "On compounds with a large volume per atom in our tests, it missed measured formation enthalpies by 0.06 eV per atom and volumes by 1.7% on average. Its competing phases and elements may have used any of our builds. Put on one zero, their energies agreed within 0.13 meV per atom in nine of ten, but about one magnetic run in fifty ended in another state."}}, "run_times": {"relaxation_and_ground_state": ["The learned potential PET-MAD, first guess at the structure, which DFT may not use (18 atoms): 10 s on 4 vCPUs (AMD EPYC).", "r²SCAN+rVV10 single point (18 atoms, 32 k-points, spin-polarised): 10 s on 16 vCPUs (Intel Xeon).", "r²SCAN+rVV10 single point (18 atoms, 75 k-points): 31 s on 4 vCPUs (Intel Xeon).", "r²SCAN+rVV10 relaxation (18 atoms, 32 k-points, 6 steps): 14 s on 16 vCPUs (Intel Xeon).", "r²SCAN+rVV10 single point with band energies, 2 runs (18 atoms, 32 k-points): 13 s (bands at 25 k-points) and 15 s (bands at 21 k-points) on 16 vCPUs (Intel Xeon).", "Together these used 17 vCPU-minutes."]}}